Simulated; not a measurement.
{"formula": "RhTe6I3", "space_group": "R-3c", "property": "Bader charges", "method": {"name": "r²SCAN+rVV10, with Bader's analysis of the density", "program": "our DFT code", "known_error": "In our tests on over 100 crystals, our DFT code's and VASP's mean charges of an element differed by 0.01 e in the median, and by about 0.3 e at most, in perchlorates, where our DFT code's match a calculation with all the electrons."}, "notes": ["A Bader charge is not an oxidation state: in a salt it's usually smaller, and in an alloy it also counts how the atoms share the space.", "Our own script averages the atoms' charges, and gives any maximum of the density on a bond between two like atoms of a non-metal or metalloid to those atoms.", "The values leave out spin–orbit coupling.", "The remaining notes are on the crystal's structure and ground state.", "Without spin–orbit coupling, a narrow gap in r²SCAN+rVV10 of a compound of Sb, Te, Hg or Tl can be too wide as well as too narrow.", "With spin–orbit coupling a gap in r²SCAN+rVV10 is usually too narrow, so it needn't be nearer the real one than the gap without."], "caution": "The crystal's structure or ground state is in some doubt; see the notes after the results.", "values": {"mean_charges_e": {"Rh": -0.12, "Te": 0.19, "I": -0.33}, "mean_basin_volumes_Å3": {"Rh": 17.8, "Te": 32.1, "I": 44.4}}, "structure": {"cell": {"a": 15.436, "c": 9.989}, "sites": [["Rh", "6a", 0, 0, 0.25], ["Te", "36f", 0.0679, 0.1635, 0.095], ["I", "18e", 0.7319, 0, 0.25]], "relaxed_in": "r²SCAN+rVV10", "starting_structure": "a calculated one from the Materials Project"}, "ground_state": {"method": "r²SCAN+rVV10", "program": "our DFT code", "energy_above_hull_meV_per_atom": 0, "magnetic_order": "none"}, "notes_on_the_results": {"notes": ["The remaining notes are on the crystal's structure and ground state.", "The ground state's band edges weren't searched for again with spin–orbit coupling, so its gap with that may be too wide."]}, "run_times": {"this_property": ["Our DFT code, r²SCAN+rVV10 single point with Bader charges (20 atoms, 4×4×4 k-mesh): 28 s on 16 vCPUs (AMD EPYC)."]}}